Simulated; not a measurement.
{"formula": "BaMg(CO3)2", "space_group": "R-3m", "property": "orbital make-up of the electronic states", "method": {"name": "r²SCAN, with Löwdin's projections of the states", "program": "our DFT code", "known_error": "In our tests on 61 crystals, our DFT code and VASP agreed within 0.05 eV on a centre and 1 point on a share nine times in ten, but another choice of orbitals often changes a share by 10 to 60% of itself, and typically moves a centre by 0.1 eV, or by 0.3 for an early metal's d and 0.7 for a metal's p."}, "notes": ["Our DFT code projects the states on free atoms' orbitals, made orthogonal by Löwdin's method, and our own script averages over energy, so counts and shares are approximate.", "A shell's centre is the mean energy of the middle 80% of its filled states, over all its element's atoms, and its marks are the means around their 10% and 90% points. Its count includes its share of the bonds, so a formally empty shell has one too.", "What a shell has below the lowest energy that is counted, as in the 2s bands of N, O and F, is left out, so its count can be short.", "Energies are from the valence-band top, and states are counted down to −12 eV, or −17 for Ba 5p. A shell may have gaps between its marks, so its centre is a mean and needn't be a level. Weight in a distant band can pull a mark far out, and the centre too.", "The shares of the highest filled and the lowest empty state are means over any states that are degenerate with them. Those within 0.3 eV can differ, since a flatter band nearby can outweigh that state.", "The rest of the states lies in shells that aren't named, such as most elements' outer s, or in no orbital, as between the atoms. Most metals' empty p shells aren't projected on, so their neighbours' counts and shares take in part of that weight.", "The empty d shell of Ba is projected on for the shares, and not for the counts.", "The d shell of Ba is wide enough to take in part of the neighbours' states, so its weight in the filled states can be too high.", "These states are calculated without spin–orbit coupling, which would split Ba 5p.", "The remaining notes are on the crystal's structure and ground state.", "The gap in r²SCAN is typically 20 to 30% too narrow, by our tests."], "structure": {"cell": {"a": 5.035, "c": 16.57}, "sites": [["Ba", "3a", 0, 0, 0], ["Mg", "3b", 0, 0, 0.5], ["C", "6c", 0, 0, 0.2404], ["O", "18h", 0.147, 0.853, 0.2426]], "relaxed_in": "r²SCAN", "starting_structure": "a calculated one from the Materials Project"}, "values": {"filled_shells": {"Ba 5p": {"electrons_per_atom": 6.0, "centre_eV": -11.02, "lower_mark_eV": -11.1, "upper_mark_eV": -10.1}, "C 2p": {"electrons_per_atom": 1.4, "centre_eV": -6.33, "lower_mark_eV": -7.2, "upper_mark_eV": -5.9}, "O 2p": {"electrons_per_atom": 4.9, "centre_eV": -3.49, "lower_mark_eV": -7.6, "upper_mark_eV": -0.9}}, "shares_within_0.3_eV_of_the_valence_band_top_percent": {"O 2p": 99, "the rest": 1}, "shares_within_0.3_eV_of_the_conduction_band_bottom_percent": {"Ba 5d": 38, "C 2p": 34, "O 2p": 17, "the rest": 11}, "shares_of_the_highest_filled_state_percent": {"O 2p": 100}, "shares_of_the_lowest_empty_state_percent": {"Ba 5d": 62, "C 2p": 25, "O 2p": 7, "the rest": 6}}, "ground_state": {"method": "r²SCAN", "program": "our DFT code", "energy_above_hull_meV_per_atom": 2, "magnetic_order": "none"}, "notes_on_the_results": {"notes": ["The highest energy at which Ba 5p holds most of the states is −10.90 eV, and the next band begins 1.40 eV above that."]}, "run_times": {"this_property": ["Our DFT code, r²SCAN single point with density of states, 2 runs (10 atoms, 6×6×6 k-mesh, 13×13×13 k-mesh for the density of states): 5 to 12 s each on 16 vCPUs.", "Of these, the runs added for the analysis of the shells used 3.2 vCPU-minutes.", "Of these, the runs added for the analysis of the band edges used 80 vCPU-seconds."]}}